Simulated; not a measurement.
{"formula": "Sr2Zn3In4Ga", "space_group": "P-4m2", "property": "optical response and colour of a metal", "method": {"name": "r²SCAN", "program": "dft", "known_error": "In our tests on 21 metals, its reflectance near 633 nm missed the measured one by 4 percentage points in the median, but by 19 to 28 in copper, TiN and AuAl₂, and in an earlier test by 38 in VN."}, "notes": ["The spectrum is that of independent particles, without local fields or spin–orbit coupling. The free electrons' damping isn't calculated, but taken as 0.1 eV. The transitions between bands are smeared by 0.1 eV, and their lifetimes, which would smooth peaks and dips, are left out.", "A reflectance is a flat surface's at normal incidence, and the colour is that of its mirror reflection in daylight. They and ε are means over polarisations. The film is free-standing and has that mean ε, and the sunlight is AM1.5G. The sphere is far smaller than the wavelength, and a value for a range is a mean over photon energy. The dip is the lowest clear local minimum from 390 to 750 nm, and its place is only rough.", "The lowest plasmon is taken as the first energy at which ε₁ rises through zero with an ε₂ under 2, or under 5 if that zero is sharp. The strongest peak of energy loss can lie far higher. Over 8 eV ε₁ often grazes zero, so the plasmon can be many eV wide, and another zero could have counted. Its energy hasn't been tested against measurement."], "structure": {"cell": {"a": 4.533, "c": 11.679}, "sites": [["Sr", "2g", 0, 0.5, 0.2468], ["Zn", "1a", 0, 0, 0], ["Zn", "2g", 0, 0.5, 0.6394], ["In", "1c", 0.5, 0.5, 0.5], ["In", "1d", 0, 0, 0.5], ["In", "2g", 0, 0.5, 0.8656], ["Ga", "1b", 0.5, 0.5, 0]], "relaxed_in": "r²SCAN", "starting_structure": "a calculated one from the Alexandria database"}, "values": {"unscreened_plasma_energy_of_free_electrons_eV": 5.17, "least_unscreened_plasma_energy_over_polarisations_eV": 4.0, "polarisation_of_plasmon_and_onset": "across c", "lowest_plasmon_eV": 11.35, "interband_onset_eV": null, "reflectance_percent": {"450 nm": 60, "550 nm": 57, "633 nm": 62, "650 nm": 63}, "permittivity_at_633_nm": {"ε1": -6.3, "ε2": 21}, "dip_in_reflectance": {"wavelength_nm": 490, "reflectance_percent": 55}, "interband_ε2": {"0.5 eV": 52, "0.75 eV": 24, "1 eV": 13, "1.25 eV": 12, "1.5 eV": 23, "2 eV": 20, "3 eV": 16, "5 eV": 4.2}, "plasmonic_quality_−ε1/ε2_at_633_nm": 0.3, "colour_CIELAB": {"L*": 81, "a*": 4, "b*": -1, "C*": 4}, "sunlight_absorbed_by_an_opaque_piece_percent": 37, "daylight_through_a_10_nm_film_percent": 22, "width_of_hyperbolic_range_eV": 0.0, "absorption_of_a_small_sphere_in_water_um2_per_um3": {"400 to 700 nm": 13, "700 to 1350 nm": 6.2}, "mean_interband_ε2_from_800_to_2500_nm": 21}, "ground_state": {"method": "r²SCAN", "program": "dft", "energy_above_hull_meV_per_atom": 38, "magnetic_order": "none"}, "notes_on_the_results": {"notes": ["The free electrons' plasma energy is 5.17 eV (5.7 across c and 4.0 along c). The plasmon is given for light polarised across c, where the crystal conducts best. That polarisation's ε₁ first rises through zero at 1.25 eV, but with an ε₂ of 15 that is too damped to count as a plasmon. The lowest zero that is sharp, or has little loss, is the plasmon at 11.35 eV.", "Up to 8 eV, the mean ε₂ of the transitions between bands has a local peak of 33 at 1.7 eV. For light polarised across c, the ε₂ of the transitions between bands is already over 1 at 0.3 eV, the lowest energy that is looked at, so no onset is given. A clear window, in which it stays under 1 just above the plasmon, is looked for only where the plasmon lies under 5 eV.", "At 633 nm, by axis, ε is −12 + 22i across c and 5.3 + 21i along c. Depending on the polarisation, it reflects 67% across c and 51% along c, a contrast of 16 points.", "Between 0.5 and 5 eV, a small sphere of it in water absorbs with its most prominent peak at 1.22 eV, where its cross-section for each volume is 9.9 μm² per μm³ and ε is −5.1 + 11i for the polarisation that absorbs most. By 5 eV that cross-section has risen further, to 114. The sphere's plasmon needs ε₁ near −3.5 and a small ε₂.", "From 1.66 eV to 2.69 eV, ε₁ is negative for one polarisation and positive for another, and that is the widest of several such stretches. But to count as hyperbolic it has to be larger in size than ε₂ in both, and no such range is 0.05 eV wide. Within that stretch it comes nearest at 1.78 eV, where ε is −13 + 34i across c and 7.3 + 19i along c."]}, "run_times": {"this_property": ["r²SCAN single point with independent-particle optics (10 atoms, 256 k-points, 128-point k-mesh for the optics, 139 bands, k·p interpolation between the k-points): 1.8 min on 4 vCPUs (AMD EPYC)."]}}